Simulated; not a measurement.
{"material": "amorphous Hf₀.₇Al₀.₃O₁.₈₅ on monolayer MoS₂", "family": "amorphous insulators on monolayer channels", "design": {"channel": "MoS2", "host": "Hf", "guest": "Al", "share": 0.3, "nitrogen": 0}, "what": "one periodic stack of amorphous Hf₀.₇Al₀.₃O₁.₈₅ and monolayer MoS₂, with two interfaces", "formula": "Al12Hf28Mo12H8O78S24", "method": "A stack is periodic, with one perfect trigonal prismatic sheet of 12 formula units between the two faces of a film of the insulator. The film was melted and quenched alone by the learned potential PET-MAD, with every mass set to 25 u, and four hydrogens on each face, which extra anions balance (two H₂O in an oxide). Restraints kept it within 21 Å, the anions apart, and each hydrogen on an anion near its face. That potential, with D3's dispersion, laid the sheet on the film and set the stack's height. Then r²SCAN+rVV10 relaxed its atoms for up to about eight steps at Γ, and r²SCAN at one other k-point lined up the sheet and the film's middle by the potentials at their atoms. The insulator's edges are medians over 6 cells of the glass alone, which PET-MAD quenched and r²SCAN relaxed. They are from PBE0 with 1/ε∞ of exact exchange, in one snapshot of PET-MAD's zero-point and 300 K vibrations. The sheet is cut from the 2H crystal, as r²SCAN+rVV10 relaxes that. Its edges are the free sheet's in HSE06, each moved as spin–orbit coupling moves r²SCAN's. The code is our DFT code, but for the crystal, the spin–orbit shifts and the glass's ε∞, which are VASP's.", "check_against_measurements": {"summary": "This method failed its check, against 20 barriers for holes by photoemission on MoS₂ and WS₂ of one or more layers. A change of insulator was 1.31 eV off (root mean square), where 0.5 was allowed and predicting no change gives 1.28. The values were 1.0 eV off, and the worst, one each of TiO₂ and ZnO, 2.5 eV. Three changes of channel on silica were 0.95 eV off, against 0.57. Six conduction edges by internal photoemission were from 0.4 eV too low to 1.4 eV too high. These figures are from before hydrogen was tethered to the anions in the melt. The channel's gap, which the barrier for electrons subtracts, is unchecked, as are the density, the permittivity and the bonds.", "properties": {}}, "caveats": ["The barriers rest on the dipoles of the film's faces, which the potential and the assumed amount of hydrogen set, and the standard errors leave that out. The potential feels no long-range field, and nothing keeps a film unpolarised. So a stack's barriers are for the film's middle, between faces whose own can differ by 2 eV. An insulator that is grown on a sheet may meet it quite differently, and its screening of the sheet's gap isn't included.", "A stack has a gap if r²SCAN gives it over 0.3 eV at its one k-point. The others are averaged in, and the mean is unsound if they are the majority.", "By our own rule, a cell is partly crystallised if its cations' strongest Bragg peak is over half a perfect crystal's. Glassy ones have 0.15 to 0.4 of it, and some lie between.", "The hybrid's gaps of these glasses can miss those of real films by about 2 eV either way. Silica's is 9.9 eV against a measured 8.9 (Afanas'ev and Stesmans, 2000).", "The quick quench leaves defects in some films, such as molecules of water, or silicon with under four anions."], "against_photoemission": "This very pair wasn't compared. In the check's Hf₀.₆₄Al₀.₃₆O₁.₈₂ on multilayer MoS₂, the barrier for holes is 0.34 eV below one group's measured value. This design may miss by another amount.", "this_stack": {"electron_barrier_ev": 2.761, "hole_barrier_ev": 1.527, "r2scan_gap_at_one_k_point_ev": 2.143}, "mean_of_all_stacks": {"electron_barrier_ev": 2.3, "hole_barrier_ev": 1.988, "percent_with_a_gap": 100.0}, "partly_crystallised": false, "strongest_bragg_peak_of_the_cations": 0.29, "closest_pair_across_without_hydrogen": {"atoms": "S–O", "angstrom": 3.16}, "hydrogens_on_no_anion": 0, "oxygens_with_two_or_more_hydrogens": 1, "quench_ps": 13.8, "structure_from_learned_potential": {"lattice_angstrom": [[11.0, 0.0, 0.0], [-5.5, 9.526, 0.0], [0.0, 0.0, 25.185]], "sites_fractional": [["Mo", 0.1675, 0.6673, 0.0629], ["S", 0.8336, 0.3339, 0.0014], ["S", 0.8341, 0.3342, 0.1247], ["Mo", 0.3339, 0.0007, 0.0631], ["S", 0.0007, 0.6673, 0.0014], ["S", 0.001, 0.6672, 0.1248], ["Mo", 0.1671, 0.1676, 0.0627], ["S", 0.8344, 0.8332, 0.0021], ["S", 0.8339, 0.8358, 0.1236], ["Mo", 0.3338, 0.5014, 0.0626], ["S", 0.0005, 0.1681, 0.0009], ["S", 0.0006, 0.1685, 0.1245], ["Mo", 0.4995, 0.8336, 0.0631], ["S", 0.167, 0.5011, 0.001], ["S", 0.1674, 0.5012, 0.1244], ["Mo", 0.5002, 0.3335, 0.0629], ["S", 0.1675, 0.0006, 0.0012], ["S", 0.1676, 0.0016, 0.1248], ["Mo", 0.6657, 0.6663, 0.0631], ["S", 0.3342, 0.3342, 0.001], ["S", 0.334, 0.3352, 0.1239], ["Mo", 0.8336, 0.0021, 0.0628], ["S", 0.5007, 0.668, 0.0012], ["S", 0.4997, 0.6675, 0.1246], ["Mo", 0.6666, 0.1678, 0.0632], ["S", 0.3336, 0.8342, 0.0014], ["S", 0.3334, 0.8341, 0.1248], ["Mo", 0.8337, 0.5003, 0.0631], ["S", 0.5001, 0.1672, 0.0014], ["S", 0.5001, 0.1674, 0.1248], ["Mo", 0.0018, 0.8341, 0.0632], ["S", 0.6668, 0.5002, 0.0013], ["S", 0.6664, 0.4999, 0.1248], ["Mo", 0.0009, 0.3346, 0.0629], ["S", 0.6656, 0.001, 0.0019], ["S", 0.6666, 0.0012, 0.1247], ["O", 0.6588, 0.1831, 0.4477], ["O", 0.2451, 0.6346, 0.3704], ["Hf", 0.9635, 0.5328, 0.7047], ["O", 0.6582, 0.8523, 0.2835], ["O", 0.9427, 0.5122, 0.3618], ["Al", 0.6507, 0.8089, 0.4459], ["Al", 0.7591, 0.9582, 0.6499], ["O", 0.1955, 0.4532, 0.847], ["Hf", 0.8154, 0.7908, 0.5581], ["Hf", 0.2662, 0.9059, 0.7191], ["Hf", 0.8081, 0.8152, 0.2971], ["O", 0.9537, 0.3128, 0.405], ["Hf", 0.4881, 0.0717, 0.5038], ["O", 0.0212, 0.4365, 0.7625], ["Hf", 0.739, 0.4979, 0.6288], ["O", 0.5638, 0.2964, 0.5176], ["O", 0.4571, 0.9367, 0.3403], ["Hf", 0.759, 0.2176, 0.634], ["O", 0.875, 0.8953, 0.6733], ["O", 0.4716, 0.482, 0.5534], ["O", 0.8299, 0.6094, 0.7074], ["O", 0.7199, 0.06, 0.368], ["O", 0.1555, 0.6971, 0.7348], ["O", 0.7916, 0.1026, 0.7076], ["Hf", 0.4591, 0.5797, 0.6409], ["O", 0.1429, 0.4621, 0.5718], ["Hf", 0.1002, 0.2911, 0.6135], ["O", 0.5275, 0.2915, 0.3743], ["O", 0.7072, 0.8867, 0.5838], ["Hf", 0.7418, 0.4792, 0.3649], ["O", 0.7651, 0.3614, 0.6844], ["Hf", 0.2748, 0.834, 0.3891], ["O", 0.4948, 0.4816, 0.4282], ["Hf", 0.248, 0.5788, 0.7641], ["O", 0.3969, 0.7169, 0.8069], ["O", 0.4625, 0.9781, 0.7326], ["O", 0.2213, 0.3646, 0.7581], ["O", 0.799, 0.6797, 0.3508], ["O", 0.2165, 0.1123, 0.3588], ["Al", 0.3594, 0.3552, 0.7178], ["O", 0.6797, 0.9665, 0.4768], ["O", 0.5521, 0.7558, 0.3825], ["O", 0.5509, 0.3289, 0.6229], ["Hf", 0.8628, 0.1058, 0.4326], ["O", 0.8258, 0.904, 0.4073], ["O", 0.2383, 0.249, 0.2468], ["Hf", 0.9879, 0.2517, 0.7325], ["O", 0.5228, 0.5235, 0.716], ["O", 0.3261, 0.0652, 0.5505], ["O", 0.9778, 0.9997, 0.3118], ["O", 0.6551, 0.9623, 0.7969], ["O", 0.2966, 0.9671, 0.8047], ["Al", 0.5959, 0.8956, 0.3383], ["O", 0.0743, 0.1691, 0.684], ["O", 0.108, 0.9696, 0.7526], ["O", 0.6102, 0.0078, 0.6432], ["O", 0.9804, 0.166, 0.806], ["O", 0.7468, 0.4686, 0.4451], ["O", 0.6769, 0.6502, 0.6316], ["O", 0.8847, 0.2153, 0.5022], ["O", 0.2784, 0.377, 0.3634], ["Hf", 0.5775, 0.1343, 0.3754], ["Hf", 0.7812, 0.3293, 0.5018], ["Hf", 0.3939, 0.2803, 0.571], ["O", 0.7905, 0.7956, 0.7874], ["O", 0.882, 0.1351, 0.6058], ["O", 0.7733, 0.581, 0.5531], ["O", 0.6631, 0.1336, 0.554], ["Al", 0.1628, 0.2883, 0.8253], ["Hf", 0.1087, 0.0622, 0.5039], ["O", 0.1679, 0.958, 0.6568], ["Al", 0.779, 0.0488, 0.5394], ["O", 0.3234, 0.8601, 0.6442], ["O", 0.8001, 0.9418, 0.8986], ["O", 0.6434, 0.4695, 0.2848], ["Hf", 0.0715, 0.5259, 0.4272], ["O", 0.4145, 0.8881, 0.5423], ["O", 0.3274, 0.5922, 0.694], ["Hf", 0.2011, 0.8798, 0.5875], ["O", 0.3095, 0.2339, 0.4842], ["Al", 0.9086, 0.3375, 0.3394], ["O", 0.0599, 0.1272, 0.4317], ["Al", 0.054, 0.9981, 0.6908], ["Al", 0.4661, 0.871, 0.6087], ["Al", 0.0187, 0.5297, 0.5712], ["O", 0.9801, 0.6005, 0.6307], ["Hf", 0.3019, 0.6549, 0.5202], ["Hf", 0.6139, 0.5065, 0.4932], ["Al", 0.2502, 0.0974, 0.7925], ["O", 0.2239, 0.1823, 0.8444], ["O", 0.2178, 0.7271, 0.4581], ["O", 0.7138, 0.7195, 0.4882], ["Hf", 0.374, 0.5718, 0.4052], ["O", 0.2189, 0.4905, 0.4615], ["O", 0.3548, 0.2073, 0.7409], ["O", 0.6202, 0.8217, 0.6951], ["O", 0.4213, 0.6966, 0.5918], ["O", 0.9761, 0.4995, 0.498], ["O", 0.7322, 0.2933, 0.3301], ["O", 0.1725, 0.1881, 0.5726], ["O", 0.1591, 0.6986, 0.557], ["O", 0.9897, 0.3595, 0.6643], ["O", 0.0056, 0.2893, 0.3005], ["O", 0.024, 0.8776, 0.5627], ["O", 0.9036, 0.9924, 0.5172], ["O", 0.3197, 0.3674, 0.6452], ["Al", 0.6098, 0.9652, 0.7293], ["Hf", 0.8182, 0.9646, 0.8233], ["Hf", 0.7198, 0.7071, 0.7187], ["O", 0.4664, 0.6977, 0.4733], ["O", 0.8127, 0.7049, 0.2358], ["Hf", 0.349, 0.2675, 0.407], ["O", 0.8315, 0.3841, 0.5814], ["O", 0.1084, 0.92, 0.4573], ["O", 0.1114, 0.8245, 0.3594], ["O", 0.4008, 0.0237, 0.4294], ["Hf", 0.0303, 0.939, 0.3895], ["Hf", 0.1331, 0.2159, 0.3112], ["H", 0.6998, 0.5448, 0.2584], ["H", 0.8053, 0.726, 0.1992], ["H", 0.5884, 0.3815, 0.2668], ["H", 0.2373, 0.2855, 0.2122], ["H", 0.2353, 0.5001, 0.8799], ["H", 0.7499, 0.9589, 0.9261], ["H", 0.3923, 0.9916, 0.8114], ["H", 0.4856, 0.8041, 0.8105]]}, "structure_after_r2scan": {"lattice_angstrom": [[11.0, 0.0, 0.0], [-5.5, 9.526, 0.0], [0.0, 0.0, 25.185]], "sites_fractional": [["Mo", 0.2525, 0.7238, 0.0669], ["S", 0.9191, 0.3902, 0.0046], ["S", 0.9197, 0.391, 0.1288], ["Mo", 0.419, 0.0571, 0.0671], ["S", 0.0865, 0.7243, 0.0047], ["S", 0.0857, 0.7235, 0.1289], ["Mo", 0.2519, 0.2232, 0.0667], ["S", 0.9199, 0.8905, 0.0049], ["S", 0.9203, 0.8918, 0.1289], ["Mo", 0.4188, 0.5567, 0.0669], ["S", 0.0855, 0.2233, 0.0044], ["S", 0.0849, 0.2236, 0.1284], ["Mo", 0.586, 0.8909, 0.0673], ["S", 0.2527, 0.5573, 0.0047], ["S", 0.2521, 0.5565, 0.1289], ["Mo", 0.5853, 0.39, 0.0667], ["S", 0.2526, 0.0567, 0.0048], ["S", 0.2522, 0.0571, 0.129], ["Mo", 0.7532, 0.724, 0.067], ["S", 0.4185, 0.39, 0.0047], ["S", 0.4186, 0.39, 0.1288], ["Mo", 0.9189, 0.057, 0.0667], ["S", 0.5859, 0.7238, 0.0055], ["S", 0.5859, 0.7235, 0.129], ["Mo", 0.7525, 0.2242, 0.0671], ["S", 0.4194, 0.8907, 0.0051], ["S", 0.4189, 0.8903, 0.1292], ["Mo", 0.9197, 0.5572, 0.0665], ["S", 0.5856, 0.2233, 0.0049], ["S", 0.5857, 0.2241, 0.1291], ["Mo", 0.0862, 0.8905, 0.067], ["S", 0.7525, 0.5572, 0.0047], ["S", 0.7524, 0.5555, 0.1282], ["Mo", 0.0857, 0.3903, 0.0666], ["S", 0.7523, 0.0581, 0.0052], ["S", 0.7529, 0.0577, 0.1292], ["O", 0.6313, 0.1613, 0.4458], ["O", 0.2202, 0.6168, 0.369], ["Hf", 0.9373, 0.5155, 0.7026], ["O", 0.6287, 0.8381, 0.281], ["O", 0.9218, 0.4946, 0.3581], ["Al", 0.6236, 0.789, 0.4428], ["Al", 0.7372, 0.9456, 0.6479], ["O", 0.1524, 0.4319, 0.85], ["Hf", 0.7891, 0.775, 0.5561], ["Hf", 0.2386, 0.8901, 0.7191], ["Hf", 0.7755, 0.8035, 0.3036], ["O", 0.9268, 0.2927, 0.4027], ["Hf", 0.4608, 0.0552, 0.5015], ["O", 0.9866, 0.4176, 0.7626], ["Hf", 0.7099, 0.4824, 0.6271], ["O", 0.5411, 0.2785, 0.5151], ["O", 0.4263, 0.9171, 0.338], ["Hf", 0.7339, 0.2015, 0.631], ["O", 0.8503, 0.8817, 0.6735], ["O", 0.4451, 0.4603, 0.5422], ["O", 0.8031, 0.5909, 0.7056], ["O", 0.6889, 0.0349, 0.3667], ["O", 0.1218, 0.6826, 0.7365], ["O", 0.766, 0.0832, 0.7067], ["Hf", 0.4361, 0.5895, 0.6509], ["O", 0.1168, 0.4482, 0.5707], ["Hf", 0.084, 0.2831, 0.614], ["O", 0.5081, 0.2756, 0.3714], ["O", 0.6823, 0.8713, 0.5823], ["Hf", 0.7198, 0.4562, 0.3614], ["O", 0.7388, 0.3448, 0.6811], ["Hf", 0.2474, 0.8149, 0.3878], ["O", 0.473, 0.4657, 0.4251], ["Hf", 0.2093, 0.5651, 0.7705], ["O", 0.3495, 0.7006, 0.8185], ["O", 0.4346, 0.956, 0.7326], ["O", 0.1923, 0.3547, 0.7594], ["O", 0.7503, 0.6449, 0.3488], ["O", 0.1967, 0.0968, 0.3576], ["Al", 0.3343, 0.3497, 0.7196], ["O", 0.6581, 0.9472, 0.474], ["O", 0.5275, 0.7352, 0.379], ["O", 0.5223, 0.3154, 0.62], ["Hf", 0.8375, 0.0867, 0.4296], ["O", 0.8012, 0.8829, 0.4006], ["O", 0.221, 0.2311, 0.245], ["Hf", 0.9602, 0.2354, 0.732], ["O", 0.5001, 0.516, 0.7206], ["O", 0.2968, 0.0464, 0.5486], ["O", 0.957, 0.9859, 0.3116], ["O", 0.6275, 0.9376, 0.7948], ["O", 0.2765, 0.9602, 0.8039], ["Al", 0.5619, 0.8748, 0.3356], ["O", 0.0516, 0.1563, 0.6841], ["O", 0.0867, 0.9599, 0.7523], ["O", 0.5845, 0.9915, 0.6421], ["O", 0.9508, 0.1479, 0.8058], ["O", 0.7267, 0.4467, 0.4423], ["O", 0.6473, 0.6326, 0.6319], ["O", 0.8595, 0.1961, 0.4995], ["O", 0.2532, 0.3594, 0.3616], ["Hf", 0.5523, 0.1145, 0.3732], ["Hf", 0.7576, 0.3095, 0.4989], ["Hf", 0.3739, 0.2682, 0.5652], ["O", 0.7728, 0.7835, 0.787], ["O", 0.8587, 0.1202, 0.6048], ["O", 0.7489, 0.567, 0.5516], ["O", 0.6378, 0.1143, 0.5518], ["Al", 0.1316, 0.2727, 0.8256], ["Hf", 0.086, 0.0463, 0.5035], ["O", 0.1385, 0.9389, 0.6565], ["Al", 0.755, 0.0315, 0.5371], ["O", 0.2984, 0.8468, 0.643], ["O", 0.7619, 0.91, 0.899], ["O", 0.6615, 0.4438, 0.2743], ["Hf", 0.0458, 0.507, 0.4252], ["O", 0.3902, 0.8719, 0.5396], ["O", 0.3065, 0.5989, 0.7036], ["Hf", 0.1727, 0.8626, 0.5871], ["O", 0.2868, 0.2112, 0.4801], ["Al", 0.8892, 0.3213, 0.3363], ["O", 0.0344, 0.109, 0.431], ["Al", 0.0301, 0.9856, 0.6907], ["Al", 0.4399, 0.8586, 0.6061], ["Al", 0.9923, 0.5147, 0.5689], ["O", 0.9547, 0.5845, 0.6285], ["Hf", 0.2763, 0.6373, 0.5186], ["Hf", 0.5968, 0.4927, 0.4891], ["Al", 0.2284, 0.0892, 0.7919], ["O", 0.2009, 0.1733, 0.8441], ["O", 0.1906, 0.7081, 0.4565], ["O", 0.6914, 0.7046, 0.4851], ["Hf", 0.3482, 0.553, 0.4033], ["O", 0.1937, 0.4728, 0.4599], ["O", 0.3308, 0.2014, 0.7408], ["O", 0.5911, 0.8005, 0.6922], ["O", 0.3933, 0.6811, 0.5922], ["O", 0.9523, 0.4818, 0.4962], ["O", 0.7109, 0.268, 0.3283], ["O", 0.1543, 0.1817, 0.571], ["O", 0.1336, 0.6839, 0.5548], ["O", 0.9675, 0.346, 0.6643], ["O", 0.9886, 0.2752, 0.2981], ["O", 0.9973, 0.863, 0.5628], ["O", 0.8793, 0.9749, 0.5154], ["O", 0.2936, 0.376, 0.649], ["Al", 0.5827, 0.9457, 0.7273], ["Hf", 0.7898, 0.946, 0.8238], ["Hf", 0.7017, 0.6935, 0.7186], ["O", 0.4407, 0.6821, 0.4705], ["O", 0.7869, 0.7052, 0.2388], ["Hf", 0.3316, 0.2542, 0.4041], ["O", 0.8063, 0.367, 0.5787], ["O", 0.0817, 0.9015, 0.4575], ["O", 0.0833, 0.8048, 0.3586], ["O", 0.3739, 0.0044, 0.4275], ["Hf", 0.0133, 0.9282, 0.3886], ["Hf", 0.113, 0.1988, 0.3085], ["H", 0.7038, 0.5362, 0.2555], ["H", 0.7552, 0.7203, 0.205], ["H", 0.6759, 0.3771, 0.2542], ["H", 0.2678, 0.3018, 0.2182], ["H", 0.2057, 0.4842, 0.8805], ["H", 0.681, 0.863, 0.9218], ["H", 0.3714, 0.9813, 0.81], ["H", 0.4386, 0.787, 0.8149]]}, "definitions": "The barrier for holes is the channel's valence edge less the insulator's, and that for electrons is the insulator's conduction edge less the channel's. By our own rule, the glass's valence edge passes over one filled level for every 20 anions, which in oxides usually puts it 0.2 to 0.7 eV under the highest, and with nitrogen can put it further. Its conduction edge passes over up to as many empty levels that are spread over fewer than ten atoms.", "run_times": ["r²SCAN and HSE06 on the channel in our DFT code, 2 runs (3 to 12 atoms): 8 to 30 s each on 16 vCPUs (AMD EPYC, Intel Xeon).", "melt, quench and vibrations of the glass with PET-MAD, 6 runs (114 atoms): 2,317 to 2,909 s each on 4 vCPUs (AMD EPYC).", "r²SCAN relaxation of the glass in our DFT code, 6 runs (114 atoms): 196 to 564 s each on 16 vCPUs (AMD EPYC, Intel Xeon).", "levels of the glass in our DFT code, once with HSE06 and twice with dielectric-dependent PBE0, 6 runs (114 atoms): 466 to 752 s each on 16 vCPUs (AMD EPYC).", "melt and quench of the film with PET-MAD, 16 runs (126 atoms): 945 to 2,497 s each on 4 vCPUs (AMD EPYC, Intel Xeon).", "relaxation of the sheet on the film with PET-MAD and D3, 16 runs (162 atoms): 515 to 1,182 s each on 4 vCPUs (AMD EPYC).", "r²SCAN+rVV10 relaxation of the stack in our DFT code, 16 runs (162 atoms): 81 to 171 s each on 16 vCPUs (AMD EPYC, Intel Xeon)."]}